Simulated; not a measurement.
{"formula": "CrP4", "space_group": "C2/c", "property": "sound speeds, the Debye temperature, and rough estimates of the thermal conductivity", "method": {"name": "Christoffel's equation for sound, starting from the crystal as relaxed in PBE", "program": "dft", "run_in": "PBE", "by_quantity": ["Debye temperature, longitudinal speed of sound, transverse speed of sound: PBE, from the elastic constants"], "in_general": "The elastic constants, from strained cells in the ground state's own method, give the speeds and the Debye temperature. Cahill's model gives the conductivity of a glass, and Slack's formula a rough one for the crystal, with no scattering calculated and the anharmonicity guessed from Poisson's ratio. In our test on 51 measured crystals, with r²SCAN's elastic constants, Slack's was typically off by a factor of 2.6, either way. The ground state's own program gives the stresses. Our own scripts fit the elastic constants to them, and apply the published formulas."}, "structure": {"cell": {"a": 5.2, "b": 10.757, "c": 5.723, "beta": 110.42}, "sites": [["Cr", "4e", 0, 0.0601, 0.25], ["P", "8f", 0.2271, 0.2816, 0.809], ["P", "8f", 0.2283, 0.4106, 0.324]], "relaxed_in": "PBE", "starting_structure": "a calculated one from the Materials Project"}, "values": {"longitudinal_sound_speed_of_a_polycrystal_in_km/s": 8.15, "shear_sound_speed_of_a_polycrystal_in_km/s": 5.07, "Debye_mean_of_the_sound_speeds_in_km/s": 5.5, "highest_sound_speed_in_any_direction_in_km/s": 9.42, "lowest_sound_speed_in_any_direction_in_km/s": 4.06, "acoustic_impedance_of_a_polycrystal_in_MRayl": 31.7, "Debye_temperature_from_the_elastic_constants_in_K": 664, "least_lattice_thermal_conductivity_at_300_K_by_Cahill's_model_in_W/(m_K)": 1.29, "lattice_thermal_conductivity_at_300_K_by_Slack's_formula_in_W/(m_K)": null}, "notes_on_the_results": {"notes": ["Sound, from the elastic constants by the DFT code's PBE: in a polycrystal 8.15 km/s lengthwise and 5.07 in shear, from a bulk modulus of 125 GPa, a shear modulus of 100 GPa and a density of 3.89 g/cm³. Its acoustic impedance is 31.7 MRayl.", "The three waves' speeds in km/s are 8.94, 6.23 and 4.58 along a; 8.60, 6.23 and 4.06 along b; 7.37, 4.99 and 4.36 along c. Over all directions they range from 4.06 to 9.42.", "Debye temperature: 664 K, from a mean speed of 5.50 km/s, which is over the single crystal's directions and weights the slowest waves most.", "Cahill's model gives 1.29 W/(m K) at 300 K for the conductivity that its lattice would have as a glass, which is roughly the least that it could have.", "In PBE it is a metal, whose electrons carry and scatter heat, so Slack's estimate is left out."]}, "run_times": {"this_calculation": ["PBE relaxation in a fixed cell for the elastic constants, 8 runs (10 atoms, 2,028 k-points): from 29 s (4 steps) to 2.5 min (5 steps) on 16 vCPUs, summing to 9.6 min."]}}